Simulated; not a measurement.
{"formula": "Eu2OsH6", "space_group": "Fm-3m", "property": "refractive index and optical absorption", "method": {"name": "r²SCAN by independent particles, moved to HSE06's gap, without excitons, local fields, phonons or spin–orbit coupling", "program": "dft", "known_error": "In our test on PbTe, whose gap spin–orbit coupling nearly closes, this method falsely made it a solar cell of 28% efficiency."}, "notes": ["Spin–orbit coupling, which is left out, may change the gap and this spectrum.", "The onsets share the error of HSE06's gap. In our tests on three rock-salt chalcogenides of divalent europium, HSE06's gap was 1 to 1.5 eV narrower than the measured one, and we have no test on its other compounds.", "The remaining notes are on the crystal's structure and ground state.", "r²SCAN can make the volume of a compound of divalent Eu 5% too small.", "r²SCAN puts europium's filled 4f states too high, so the real gap may be much wider than r²SCAN's.", "The ground state's two gaps alone don't show whether spin–orbit coupling has inverted the bands.", "With spin–orbit coupling a gap in r²SCAN is usually too narrow, unless the bands are inverted, so it needn't be nearer the real one than the gap without.", "r²SCAN can choose the wrong magnetic order, or give one to a crystal that really has none."], "caution": "Some of these results are doubtful; see the notes after them.", "structure": {"cell": {"a": 7.501}, "sites": [["Eu", "8c", 0.25, 0.25, 0.25], ["Os", "4a", 0, 0, 0], ["H", "24e", 0.2302, 0, 0]], "relaxed_in": "r²SCAN", "starting_structure": "a calculated one, made by putting other elements into a structure from the Materials Project or the Crystallography Open Database and relaxing it with the learned potential PET-OMat"}, "values": {"refractive_index_at_long_wavelengths": 2.39, "electronic_permittivity": 5.69, "refractive_index_at_589_nm": 2.95, "abbe_number": null, "onset_of_direct_absorption_at_1_per_μm_eV": 2.16, "onset_above_band_gap_eV": 0.09, "onset_of_direct_absorption_at_10_per_μm_eV": 2.27, "direct_absorption_at_589_nm_per_μm": 0, "efficiency_of_an_ideal_solar_cell_0.5_μm_thick_by_direct_absorption_percent": 18.6}, "ground_state": {"method": "r²SCAN", "program": "dft", "energy_above_hull_meV_per_atom": 0, "magnetic_order": "ferromagnetic"}, "notes_on_the_results": {"notes": ["Spin–orbit coupling takes much of r²SCAN's gap, so this spectrum, which lacks it, may be far from the real one.", "Every transition is moved up by 1.78 eV, which makes the least direct gap 2.13 eV, as in HSE06. The band gap in HSE06 is 2.06 eV, and without phonons nothing is absorbed between the two.", "The transition across r²SCAN's least direct gap, at X, is forbidden or nearly so: its Kane energy 2|p|²/m is under 0.01 eV. No transition at that point up to 3.0 eV higher has a mean Kane energy of 1 eV.", "Up to 9 eV, the mean ε₂, smoothed by 0.1 eV, has peaks of 6.0 at 2.5 eV, 1.3 at 4.7 eV and 6.5 at 8.2 eV.", "The index doesn't rise from 656 nm to 486, where it is 2.69 and 2.47, so it has no Abbe number.", "Sunlight (AM1.5G) offers 13.2 mA/cm² above the band gap of 2.06 eV, of which a film 500 nm thick on a mirror, with no reflection at its front, absorbs 11.5 by direct transitions. With only the radiative loss of a perfect absorber with that gap, a film's efficiency would be 18.6%. That is as uncertain as the absorption near the edge.", "The shift exceeds the gap that it corrects, so the strength of the absorption near the edge is uncertain. Where that absorption is strong, the index is uncertain too, even at long wavelengths. In a magnet one shift for all transitions is crude, and those within an ion's own shell, which colour many such crystals, are missing. If p, d or f levels of Os form a band edge, spin–orbit coupling mixes them, which can brighten a weak or forbidden transition, though not one that parity forbids. r²SCAN misplaces the f levels of Eu, so the transitions from or to them are unreliable."]}, "run_times": {"this_property": ["HSE06 single point with band energies (9 atoms, 4×4×4 k-mesh, bands at 1 k-point, spin-polarised): 10 s on 16 vCPUs (AMD EPYC).", "r²SCAN single point with independent-particle optics (9 atoms, 8×8×8 k-mesh, 89 bands, k·p interpolation between the k-points, spin-polarised): 53 s on 4 vCPUs (Intel Xeon).", "r²SCAN single point with independent-particle optics (9 atoms, 8×8×8 k-mesh, 1 k-point for the optics, 40 empty bands, spin-polarised): 30 s on 4 vCPUs (Intel Xeon).", "Together these used 8.2 vCPU-minutes."]}}